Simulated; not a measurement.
{"formula": "KSbSe2", "space_group": "P-1", "property": "the band gap in LAK, TASK, mTASK or HLE17, semilocal stand-ins for a hybrid", "method": {"name": "a meta-GGA made for gaps, starting from the crystal as relaxed in r²SCAN+rVV10", "program": "VASP 6.6.1", "settings": {"functional": "TASK"}, "run_in": "TASK", "in_general": "Each meta-GGA is self-consistent on the ground state's structure and magnetic order, without spin–orbit coupling. Against measured gaps, our mean signed errors for s–p semiconductors and for insulators over 4.5 eV were: TASK +0.1 and −0.5 eV, mTASK +0.4 and +0.5, LAK −0.2 and −2.4, HLE17 −0.3 and −1.7, and r²SCAN −0.6 and −2.5. All were low for oxides with empty d shells, and TASK averaged −0.7 in oxides and fluorides. VASP gives the levels, and our own scripts find the band edges. Any check in GPAW calls Libxc through a wrapper of our own for LAK and HLE17, and makes some of its PAW files afresh.", "caveats": ["Where Na or a heavier alkali is a main cation, and any other metal is Bi or of groups 1 and 2, TASK can make a gap far too wide."]}, "notes": ["Where Na or a heavier alkali is a main cation, and any other metal is Bi or of groups 1 and 2, TASK can make a gap far too wide. TASK gives CsK₂Sb 2.9 eV, for a measured 1.2 (as quoted by Aryal et al., 2025). In our 19 such crystals to which r²SCAN gives under 3.5 eV, TASK lay 1.1 eV over HSE06 on average, though HSE06 may itself be too low."], "values": {"band_gap_in_TASK_in_eV": 2.28, "excess_of_the_least_direct_gap_over_the_band_gap_in_TASK_in_eV": 0.01}, "structure": {"cell": {"a": 6.435, "b": 6.435, "c": 12.427, "alpha": 99.34, "beta": 99.13, "gamma": 103.32}, "sites": [["K", "2i", 0.063, 0.3236, 0.1538], ["K", "2i", 0.4125, 0.7244, 0.5868], ["Sb", "2i", 0.0772, 0.1989, 0.65], ["Sb", "2i", 0.4897, 0.7742, 0.087], ["Se", "2i", 0.0681, 0.216, 0.4066], ["Se", "2i", 0.1009, 0.2142, 0.8796], ["Se", "2i", 0.4757, 0.8155, 0.8628], ["Se", "2i", 0.493, 0.2524, 0.6753]], "relaxed_in": "r²SCAN+rVV10", "starting_structure": "a measured one from the Crystallography Open Database"}, "notes_on_the_results": {"notes": ["Band gap in TASK, by VASP, on the structure that r²SCAN+rVV10 gave: 2.28 eV, indirect, from the zone-boundary point k = (0, 0.5, 0) to the zone-boundary point k = (0.5, 0, −0.5). The least direct gap is 2.29 eV, at the zone-boundary point k = (0, 0.5, 0). Here k is in the reciprocal axes of the conventional cell.", "Band gap in r²SCAN+rVV10 itself, by our DFT code in the ground state: 1.64 eV, indirect, from the zone-boundary point k = (0, 0.5, 0) to a point near k = (−0.49, 0.15, 0.32)."]}, "run_times": {"this_calculation": ["VASP, TASK ground state and band-edge search (16 atoms, 24 k-points): 12 min on 16 vCPUs (AMD EPYC)."]}}